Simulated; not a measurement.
{"formula": "Ca11InSb9", "space_group": "Iba2", "property": "electric field gradients and quadrupole couplings", "method": {"name": "r²SCAN+rVV10", "program": "dft", "known_error": "In our tests on 74 crystals, 83 quadrupole couplings of various elements lay typically 10% from the measured ones, and within 25% four times in five, though small ones can be far off."}, "notes": ["The gradients are for atoms at rest. Vzz is the tensor's principal value of largest size. A coupling is the size of eQVzz/h, for the isotope's tabulated quadrupole moment Q (Stone, IAEA, INDC(NDS)-0833, 2021). A site's number counts its element's sites in the structure's order.", "Spin–orbit coupling is left out, which can move the gradients at and beside In and Sb. In our tests it moved some heavy elements' by next to nothing, and Bi's in Bi₂Se₃ by over half.", "The remaining notes are on the crystal's structure and ground state.", "Without spin–orbit coupling, a narrow gap in r²SCAN+rVV10 of a compound of Sb, Te, Hg or Tl can be too wide as well as too narrow."], "caution": "Some of these results are doubtful; see the notes after them.", "values": {"sites": {"Ca1": {"Vzz_1e21_V_per_m2": -4.56, "asymmetry": 0.03, "isotope": "43Ca", "quadrupole_coupling_size_MHz": 4.5, "highest_NQR_line_MHz": 0.965}, "Ca2": {"Vzz_1e21_V_per_m2": 2.0, "asymmetry": 0.29, "isotope": "43Ca", "quadrupole_coupling_size_MHz": 1.98, "highest_NQR_line_MHz": 0.42}, "Ca3": {"Vzz_1e21_V_per_m2": -2.77, "asymmetry": 0.29, "isotope": "43Ca", "quadrupole_coupling_size_MHz": 2.73, "highest_NQR_line_MHz": 0.58}, "Ca4": {"Vzz_1e21_V_per_m2": -2.99, "asymmetry": 0.07, "isotope": "43Ca", "quadrupole_coupling_size_MHz": 2.95, "highest_NQR_line_MHz": 0.632}, "Ca5": {"Vzz_1e21_V_per_m2": -3.16, "asymmetry": 0.47, "isotope": "43Ca", "quadrupole_coupling_size_MHz": 3.11, "highest_NQR_line_MHz": 0.652}, "Ca6": {"Vzz_1e21_V_per_m2": -2.96, "asymmetry": 0.53, "isotope": "43Ca", "quadrupole_coupling_size_MHz": 2.92, "highest_NQR_line_MHz": 0.608}, "In": {"Vzz_1e21_V_per_m2": -6.91, "asymmetry": 0.67, "isotope": "115In", "quadrupole_coupling_size_MHz": 129, "highest_NQR_line_MHz": 20.7}, "Sb1": {"Vzz_1e21_V_per_m2": 10.6, "asymmetry": 0.0, "Vzz_axis": "along b", "isotope": "121Sb", "quadrupole_coupling_size_MHz": 139, "highest_NQR_line_MHz": 41.6}, "Sb2": {"Vzz_1e21_V_per_m2": 32.6, "asymmetry": 0.63, "Vzz_axis": "towards a neighbouring Sb", "isotope": "121Sb", "quadrupole_coupling_size_MHz": 428, "highest_NQR_line_MHz": 120}, "Sb3": {"Vzz_1e21_V_per_m2": 14.3, "asymmetry": 0.43, "Vzz_axis": "towards a neighbouring In", "isotope": "121Sb", "quadrupole_coupling_size_MHz": 188, "highest_NQR_line_MHz": 54.6}, "Sb4": {"Vzz_1e21_V_per_m2": 27.9, "asymmetry": 0.33, "Vzz_axis": "towards a neighbouring In", "isotope": "121Sb", "quadrupole_coupling_size_MHz": 366, "highest_NQR_line_MHz": 107}, "Sb5": {"Vzz_1e21_V_per_m2": -7.95, "asymmetry": 0.98, "isotope": "121Sb", "quadrupole_coupling_size_MHz": 104, "highest_NQR_line_MHz": 27.7}}}, "structure": {"cell": {"a": 11.833, "b": 12.521, "c": 16.728}, "sites": [["Ca", "4a", 0, 0, 0], ["Ca", "8c", 0.073, 0.2779, 0.0173], ["Ca", "8c", 0.088, 0.2733, 0.3351], ["Ca", "8c", 0.1632, 0.1765, 0.6763], ["Ca", "8c", 0.1836, 0.4431, 0.8039], ["Ca", "8c", 0.1826, 0.447, 0.5463], ["In", "4a", 0, 0, 0.2833], ["Sb", "4b", 0, 0.5, 0.424], ["Sb", "8c", 0.0356, 0.3914, 0.1784], ["Sb", "8c", 0.1352, 0.1189, 0.1705], ["Sb", "8c", 0.1512, 0.1431, 0.8664], ["Sb", "8c", 0.1753, 0.1769, 0.4938]], "relaxed_in": "r²SCAN+rVV10", "starting_structure": "a calculated one from the Materials Project"}, "ground_state": {"method": "r²SCAN+rVV10", "program": "dft", "energy_above_hull_meV_per_atom": 0, "magnetic_order": "none"}, "notes_on_the_results": {"notes": ["By Löwdin's projections, Sb2's p orbital along the axis of Vzz holds 1.02 electrons, and the two across it 1.46 each on average; Sb3's p orbital along the axis of Vzz holds 1.20 electrons, and the two across it 1.43 each on average; Sb4's p orbital along the axis of Vzz holds 1.09 electrons, and the two across it 1.45 each on average. These counts move charge from anions to cations, so they compare only between sites with like neighbours, and to about 0.03 electron. In our tests such counts followed large changes of a gradient, but not always those of about 10%.", "Where the asymmetry is near 1, Vzz's sign and axis say little."]}, "run_times": {"this_property": ["r²SCAN+rVV10 single point with electric field gradients (42 atoms, 45 k-points): 64 s on 16 vCPUs (AMD EPYC).", "r²SCAN+rVV10 single point (42 atoms, 45 k-points): 1.8 min on 16 vCPUs (AMD EPYC).", "Together these used 45 vCPU-minutes."]}}